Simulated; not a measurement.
{"formula": "La3SbSe6", "space_group": "Cmc2_1", "property": "relaxed structure and formation energy", "method": {"name": "r²SCAN+rVV10", "program": "dft"}, "notes": ["A learned potential took the relaxation's first steps, and DFT finished it. No distortion of lower symmetry was looked for, except any that an order of spins or orbitals brings, so the crystal may be unstable against one.", "The values with spin–orbit coupling rest on a further run, with no atom moved. All the others leave it out.", "The hull is built from a list of measured and predicted phases of these elements, in the same method. Most of those were relaxed by a learned potential and then loosely by DFT, which in a few left the potential's cell as it was.", "A label such as La1 counts that element's sites, in the structure's order.", "The formation energy is relative to double hcp La, rhombohedral Sb and trigonal Se.", "Our list of phases has no other structure of this formula, so none was compared.", "The gap in r²SCAN+rVV10 is typically 20 to 30% too narrow, by our tests."], "structure": {"cell": {"a": 11.512, "b": 14.414, "c": 7.29}, "sites": [["La", "4a", 0, 0.098, 0], ["La", "8b", 0.1837, 0.3997, 0.0967], ["Sb", "4a", 0, 0.3242, 0.6155], ["Se", "4a", 0, 0.2663, 0.2505], ["Se", "4a", 0, 0.49, 0.8537], ["Se", "8b", 0.1643, 0.0294, 0.2967], ["Se", "8b", 0.1649, 0.2398, 0.801]], "relaxed_in": "r²SCAN+rVV10", "before_relaxation": {"source": "a calculated one from the Alexandria database", "space_group": "Cmc2_1", "cell": {"a": 11.595, "b": 14.512, "c": 7.348}, "sites": [["La", "4a", 0, 0.099, 0], ["La", "8b", 0.1846, 0.3997, 0.0918], ["Sb", "4a", 0, 0.3253, 0.615], ["Se", "4a", 0, 0.269, 0.245], ["Se", "4a", 0, 0.4898, 0.8507], ["Se", "8b", 0.1635, 0.0272, 0.2951], ["Se", "8b", 0.1654, 0.2398, 0.7996]]}}, "values": {"formation_energy_eV_per_atom": -1.78, "energy_above_hull_meV_per_atom": 63, "cohesive_energy_eV_per_atom": 4.95, "band_gap_eV": 1.35, "gap_is_direct": false, "least_direct_gap_eV": 1.44, "density_g_per_cm3": 5.56, "volume_Å3_per_atom": 30.24, "magnetic_order": "none", "formation_energy_with_spin_orbit_eV_per_atom": -1.778, "band_gap_with_spin_orbit_eV": 1.32, "least_direct_gap_with_spin_orbit_eV": 1.4, "dimensions_of_bonding": 3, "is_polar": true, "nearest_neighbours_Å": {"Sb–Se": 2.63, "La–Se": 2.95}, "neighbours": {"La1 and La2": "7 Se at 2.95 to 3.24 Å", "Sb": "5 Se at 2.63 to 3.29 Å", "Se1 and Se4": "1 Sb at 2.63 to 2.79 Å and 3 La at 3.04 to 3.16 Å", "Se2": "2 Sb at 2.95 and 3.29 Å and 4 La (2 at 3.05 and 2 at 3.24 Å)", "Se3": "4 La at 2.95 to 3.04 Å"}, "lowest_mixture_of_other_formulas": [{"formula": "La10Se19", "space_group": "P4_2/n", "share_of_atoms": 0.87, "formation_energy_eV_per_atom": -2.102, "structure_is_from": "the Materials Project"}, {"formula": "Sb", "share_of_atoms": 0.08}, {"formula": "Sb2Se3", "space_group": "Pnma", "share_of_atoms": 0.05, "formation_energy_eV_per_atom": -0.289, "structure_is_from": "the Materials Project"}], "energy_above_that_mixture_meV_per_atom": 63}, "notes_on_the_results": {"notes": ["Through its 7 Se, La1 shares edges with 8 La and 1 Sb, and corners with 2 La and 1 Sb. Through its 7 Se, La2 shares a face with 1 La, edges with 5 La and 3 Sb, and corners with 5 La and 1 Sb. Through its 5 Se, Sb shares edges with 7 La, and corners with 3 La and 2 Sb (Sb–Se–Sb 179°).", "The relaxed crystal is itself among the listed phases, one from Alexandria.", "No moments survive from a start with parallel spins.", "The band gap is indirect, from a point near k = (0.03, 1, 0.22) to a point near k = (0, 0, 0.28). The least direct gap lies at a point near k = (0, 1, 0.17). Here k is in the reciprocal axes of the conventional cell."], "on_the_method": {"known_error": "On compounds with a large volume per atom in our tests, it missed measured formation enthalpies by 0.06 eV per atom and volumes by 1.7% on average. Its competing phases and elements may have used any of our builds. Put on one zero, their energies agreed within 0.13 meV per atom in nine of ten, but about one magnetic run in fifty ended in another state."}}, "run_times": {"relaxation_and_ground_state": ["The learned potential PET-MAD, first guess at the structure, which DFT may not use (20 atoms): 13 s on 4 vCPUs (AMD EPYC).", "r²SCAN+rVV10 single point, 2 runs (20 atoms, 16 k-points): 19 s and 36 s (spin-polarised) on 4 vCPUs (AMD EPYC).", "r²SCAN+rVV10 single point (20 atoms, 72 k-points): 18 s on 16 vCPUs (AMD EPYC).", "r²SCAN+rVV10 relaxation (20 atoms, 16 k-points, 6 steps): 20 s on 16 vCPUs (AMD EPYC).", "r²SCAN+rVV10 single point with band energies, 3 runs (20 atoms, 16 k-points): from 16 s (bands at 11 k-points) to 37 s (bands at 48 k-points) on 16 vCPUs (AMD EPYC), summing to 85 s.", "r²SCAN+rVV10+SOC single point with band energies (20 atoms, 16 k-points, bands at 12 k-points): 56 s on 16 vCPUs (AMD EPYC).", "Together these used 52 vCPU-minutes."]}}